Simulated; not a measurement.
{"material": "amorphous SiO₂/largely crystalline HfO₂ with an oxide layer of 75% Ba and 25% Dy", "family": "dipole layers between amorphous silica and largely crystalline hafnia", "design": {"dopant": "Ba", "codopant": "Dy", "share": 25}, "added_cations_1e14_per_cm2": {"Ba": 5.44, "Dy": 1.81}, "method": "Learned potentials made this structure. NEP89 quenched the two films, and PET-MAD relaxed them, and then, with every mass set to 25 u, melted the middle of the stack at 5000 K, held it at 3200 K for 4.5 ps, cooled it to 1400 K in 9 ps and then to 100 K, and relaxed it. r²SCAN in our DFT code at 500 eV (PAW, Γ point, dipole correction) then relaxed it for up to 12 steps, towards 0.12 eV/Å. Atoms tagged 0 stayed where the potentials put them, and those tagged 2 moved as one body. The undoped stacks' and crystalline oxides' values were calculated beforehand in our DFT code, with the same PAW files. A threshold shift is the vacuum step of a blank, which is the same stack with a layer of HfO₂, less this stack's. The learned potential is poor for open 4f shells, so it melted Y in place of Dy, and only the DFT relaxation tells the two apart. There Dy is trivalent, with its 4f electrons held in the core, so their levels are left out of the gap.", "check_against_measurements": "This method missed its check: for six elements, differences between mean shifts were 0.32 V off, where 0.25 was allowed and predicting no change gives 0.44. That supports a large change's direction, and not its size. The other quantities are unchecked. No measured shift was compared for Ba. Measured with Dy alone, in other stacks: about −0.25 V from a 1 nm cap, of which an unknown share reached the interface (Van Elshocht et al., Journal of Vacuum Science and Technology B 27, 209, 2009).", "limits": "There is no silicon channel, gate metal or fixed charge, and the layer was put at the interface by hand. The potentials have no explicit long-range electrostatics. PET-MAD's energies favour large dipoles more than r²SCAN's do, so it probably exaggerates differences between layers. The slab's free faces can set its gap. The melt's height is fixed by an assumed volume for each oxide, which the added thickness mostly repeats.", "note": "This is one small glass. Its step scatters from glass to glass by 0.6 to 1.2 V, depending on the layer, so only the mean of many is a prediction. A state's shares are as our DFT code divides it among the atoms, and another division would give other shares.", "caution": "Some of these results are doubtful; see the notes after them.", "zero_of_the_shifts": "The blank only adds HfO₂ to HfO₂, which should shift nothing, yet its vacuum step lies 0.26 ± 0.05 V from that of the stack with no layer, for an unknown cause. So the zero of these shifts is unsure by about that much, and those from the blank were mostly more negative than the measured ones.", "threshold_shift_of_all_cells_V": {"mean": -1.202, "standard_error": 0.08, "cells": 128, "mean_from_the_stack_with_no_layer": -0.937}, "r2SCAN": {"vacuum_step_hafnia_less_silica_eV": -2.622, "slab_gap_eV": 3.088, "highest_filled_state_shares": {"O": 0.94, "Si": 0.04, "Hf": 0.0, "Ba": 0.02, "Dy": 0.0}, "lowest_empty_state_shares": {"O": 0.39, "Si": 0.0, "Hf": 0.61, "Ba": 0.0, "Dy": 0.0}, "threshold_shift_V": 1.121, "largest_force_left_eV_per_angstrom": 0.097, "dopants": {"Ba": {"effective_coordination_number": 5.87, "oxygen_bond_angstrom": 2.735, "share_of_its_oxygens_on_Si": 0.68, "share_of_its_oxygens_on_Hf": 0.64}, "Dy": {"effective_coordination_number": 5.4, "oxygen_bond_angstrom": 2.226, "share_of_its_oxygens_on_Si": 0.67, "share_of_its_oxygens_on_Hf": 0.58}}, "Si_O_Si_bridges": 38, "oxygens_on_one_Si": 20, "O_O_bonds": 0}, "structure_from_the_learned_potentials": {"cell_angstrom": [10.5, 10.5, 30.0], "elements": "O Si O O O O Si O O O Si O O O Si O O Si O Si O Si O O O Si O Si Si O Si Si O O O O Si O O O O O Si O O O O O Si Si Si Si O O O O O O O O Si O O Si Si Si O O Si O Si O O Hf O Hf Hf Hf Hf O Hf O Hf Hf O O Hf O Hf O Hf O Hf O O Hf O O O Hf O Hf O O O O O O O O O O Hf O O O O O O O O O O O Hf Hf Hf O Hf O O Hf O O O O Hf O Hf O Hf O O O Ba O Ba O O O Ba Dy Ba O O O O Ba Dy O Ba", "tags": "01010000100110100100010101110100001000111101111011010101101111101001001111221122122112121211222211111221222112212122211112221221111212111222212111111111111111111", "positions_angstrom": [[2.121, 7.28, 5.481], [6.369, 9.4, 10.011], [10.264, 1.556, 8.216], [6.035, 1.633, 17.408], [2.691, 8.242, 7.971], [8.355, 8.876, 7.036], [4.831, 10.38, 6.365], [0.05, 10.174, 6.256], [9.2, 4.349, 11.865], [6.27, 8.581, 8.604], [0.687, 0.964, 6.993], [2.382, 9.173, 11.6], [4.903, 8.767, 13.885], [10.127, 7.461, 5.852], [1.273, 7.978, 11.638], [0.096, 8.623, 8.268], [5.405, 4.219, 6.631], [6.303, 5.423, 10.178], [1.073, 3.748, 7.821], [0.381, 2.865, 8.976], [3.674, 9.359, 5.787], [9.488, 4.131, 13.466], [3.021, 3.514, 5.958], [7.626, 8.642, 10.765], [0.8, 4.905, 5.498], [6.287, 8.919, 17.451], [7.322, 7.307, 15.278], [4.924, 1.609, 16.232], [0.868, 6.426, 6.065], [6.923, 3.848, 10.479], [1.425, 3.586, 6.246], [3.498, 0.993, 8.588], [4.831, 1.484, 5.891], [4.603, 10.494, 7.958], [6.537, 0.462, 10.118], [6.742, 6.724, 6.874], [9.913, 8.779, 6.806], [4.023, 2.496, 8.19], [3.36, 0.655, 10.137], [5.43, 5.351, 14.746], [8.416, 10.158, 12.802], [8.608, 5.309, 14.257], [6.857, 8.356, 7.118], [5.543, 5.975, 11.461], [5.28, 0.786, 14.861], [1.321, 2.744, 10.229], [7.898, 5.895, 9.938], [1.055, 6.288, 7.684], [4.306, 10.229, 13.994], [8.615, 6.946, 14.439], [1.317, 7.613, 8.574], [8.658, 8.811, 11.991], [0.813, 2.128, 5.843], [1.604, 6.934, 12.842], [2.126, 0.716, 7.735], [4.232, 0.372, 12.496], [2.886, 4.965, 15.15], [6.137, 9.443, 6.122], [9.486, 3.714, 9.363], [1.437, 7.221, 10.157], [3.723, 9.991, 11.203], [0.524, 4.468, 13.884], [7.442, 9.811, 16.805], [5.452, 5.758, 7.245], [8.51, 4.424, 10.39], [3.242, 7.932, 6.453], [4.287, 6.706, 6.638], [4.918, 8.992, 10.76], [4.372, 2.923, 6.647], [5.309, 5.519, 8.851], [4.259, 4.253, 14.581], [8.203, 7.478, 12.913], [6.112, 9.866, 18.875], [7.804, 6.025, 19.202], [2.486, 3.385, 22.498], [4.236, 4.799, 22.983], [1.262, 6.29, 14.872], [9.289, 3.255, 20.333], [4.236, 10.046, 22.997], [5.99, 5.911, 22.703], [6.01, 8.56, 20.456], [9.485, 3.381, 22.502], [0.736, 4.796, 22.983], [0.602, 5.525, 18.643], [10.067, 7.487, 14.85], [2.486, 0.659, 22.701], [9.291, 8.613, 20.4], [4.235, 8.672, 24.469], [0.756, 0.202, 18.939], [7.732, 3.424, 24.456], [2.726, 8.306, 20.378], [2.25, 4.22, 18.509], [9.487, 2.13, 24.085], [2.485, 8.633, 22.513], [4.232, 3.427, 24.454], [0.737, 10.045, 22.997], [7.746, 9.836, 20.924], [9.642, 6.997, 19.168], [2.6, 9.49, 18.726], [2.714, 9.476, 16.508], [6.699, 7.504, 18.201], [7.738, 4.797, 22.987], [0.735, 6.231, 24.514], [4.271, 9.814, 20.901], [4.236, 0.988, 24.514], [5.983, 3.387, 22.499], [5.983, 8.634, 22.514], [0.661, 4.304, 20.667], [9.21, 4.497, 18.712], [0.736, 0.987, 24.515], [0.739, 3.425, 24.454], [8.844, 1.744, 16.928], [2.486, 7.378, 24.093], [0.566, 5.434, 16.675], [7.741, 6.231, 24.517], [9.486, 0.654, 22.706], [5.988, 0.659, 22.703], [1.848, 6.857, 19.414], [9.971, 1.695, 19.41], [6.257, 4.779, 18.674], [0.726, 9.478, 20.711], [9.487, 5.909, 22.699], [9.484, 8.63, 22.512], [4.236, 6.232, 24.513], [5.946, 3.644, 20.312], [7.734, 10.044, 22.999], [5.986, 2.135, 24.084], [2.25, 7.639, 16.025], [2.627, 3.391, 20.277], [7.451, 2.275, 19.814], [2.12, 1.542, 19.61], [2.487, 2.135, 24.083], [4.474, 2.385, 20.017], [2.485, 5.911, 22.698], [3.572, 1.027, 16.929], [1.008, 0.042, 16.944], [7.941, 0.827, 18.313], [7.736, 0.986, 24.519], [9.488, 7.377, 24.093], [0.736, 8.672, 24.469], [5.988, 7.38, 24.094], [4.19, 4.663, 20.885], [7.731, 8.671, 24.47], [7.754, 4.674, 20.877], [9.33, 10.374, 15.132], [4.757, 8.848, 16.905], [4.147, 6.13, 17.559], [9.356, 9.806, 18.786], [4.103, 3.516, 13.196], [4.466, 7.392, 20.02], [7.525, 3.824, 16.183], [5.922, 7.016, 13.401], [1.415, 2.898, 16.17], [10.257, 8.567, 11.692], [2.842, 10.248, 14.685], [7.609, 7.302, 20.711], [4.64, 3.17, 15.83], [2.579, 4.468, 11.382], [4.228, 0.593, 19.024], [8.896, 2.758, 14.038], [6.712, 1.735, 12.161]]}, "structure_after_r2SCAN": {"cell_angstrom": [10.5, 10.5, 30.0], "elements": "O Si O O O O Si O O O Si O O O Si O O Si O Si O Si O O O Si O Si Si O Si Si O O O O Si O O O O O Si O O O O O Si Si Si Si O O O O O O O O Si O O Si Si Si O O Si O Si O O Hf O Hf Hf Hf Hf O Hf O Hf Hf O O Hf O Hf O Hf O Hf O O Hf O O O Hf O Hf O O O O O O O O O O Hf O O O O O O O O O O O Hf Hf Hf O Hf O O Hf O O O O Hf O Hf O Hf O O O Ba O Ba O O O Ba Dy Ba O O O O Ba Dy O Ba", "tags": "01010000100110100100010101110100001000111101111011010101101111101001001111221122122112121211222211111221222112212122211112221221111212111222212111111111111111111", "positions_angstrom": [[2.121, 7.28, 5.481], [6.331, 9.392, 10.002], [10.264, 1.556, 8.216], [5.842, 1.683, 17.37], [2.691, 8.242, 7.971], [8.355, 8.876, 7.036], [4.831, 10.38, 6.365], [0.05, 10.174, 6.256], [9.12, 4.236, 11.818], [6.27, 8.581, 8.604], [0.687, 0.964, 6.993], [2.344, 9.229, 11.584], [4.954, 8.804, 13.877], [10.127, 7.461, 5.852], [1.253, 8.025, 11.598], [0.096, 8.623, 8.268], [5.405, 4.219, 6.631], [6.295, 5.395, 10.163], [1.073, 3.748, 7.821], [0.381, 2.865, 8.976], [3.674, 9.359, 5.787], [9.516, 4.113, 13.396], [3.021, 3.514, 5.958], [7.576, 8.622, 10.752], [0.8, 4.905, 5.498], [6.079, 8.997, 17.334], [7.311, 7.216, 15.249], [4.793, 1.686, 16.141], [0.868, 6.426, 6.065], [6.894, 3.809, 10.39], [1.425, 3.586, 6.246], [3.498, 0.993, 8.588], [4.831, 1.484, 5.891], [4.603, 10.494, 7.958], [6.497, 0.451, 10.109], [6.742, 6.724, 6.874], [9.913, 8.779, 6.806], [4.023, 2.496, 8.19], [3.344, 0.675, 10.132], [5.35, 5.399, 14.614], [8.393, 10.189, 12.724], [8.646, 5.309, 14.161], [6.857, 8.356, 7.118], [5.529, 5.922, 11.451], [5.224, 0.848, 14.805], [1.289, 2.756, 10.248], [7.884, 5.882, 9.955], [1.055, 6.288, 7.684], [4.307, 10.246, 13.945], [8.605, 6.938, 14.385], [1.317, 7.613, 8.574], [8.637, 8.827, 11.942], [0.813, 2.128, 5.843], [1.591, 6.986, 12.794], [2.126, 0.716, 7.735], [4.268, 0.377, 12.446], [2.818, 5.024, 15.105], [6.137, 9.443, 6.122], [9.478, 3.728, 9.303], [1.448, 7.229, 10.151], [3.709, 10.003, 11.176], [0.559, 4.499, 13.718], [7.228, 9.87, 16.678], [5.452, 5.758, 7.245], [8.478, 4.386, 10.331], [3.242, 7.932, 6.453], [4.287, 6.706, 6.638], [4.874, 8.971, 10.731], [4.372, 2.923, 6.647], [5.309, 5.519, 8.851], [4.169, 4.311, 14.489], [8.18, 7.51, 12.884], [5.904, 9.933, 18.751], [7.611, 6.083, 19.044], [2.266, 3.434, 22.316], [4.017, 4.849, 22.802], [1.202, 6.326, 14.75], [9.081, 3.315, 20.166], [4.016, 10.096, 22.815], [5.771, 5.961, 22.522], [5.794, 8.589, 20.278], [9.265, 3.431, 22.32], [0.516, 4.846, 22.802], [0.405, 5.565, 18.457], [10.031, 7.546, 14.77], [2.266, 0.709, 22.519], [9.092, 8.666, 20.211], [4.015, 8.722, 24.287], [0.559, 0.261, 18.764], [7.512, 3.473, 24.275], [2.504, 8.363, 20.202], [2.048, 4.279, 18.348], [9.267, 2.18, 23.904], [2.266, 8.683, 22.332], [4.013, 3.477, 24.273], [0.517, 10.094, 22.815], [7.547, 9.896, 20.734], [9.431, 7.042, 18.996], [2.39, 9.553, 18.566], [2.544, 9.526, 16.37], [6.468, 7.585, 18.098], [7.518, 4.846, 22.805], [0.516, 6.281, 24.333], [4.058, 9.865, 20.731], [4.017, 1.038, 24.332], [5.764, 3.436, 22.318], [5.764, 8.684, 22.332], [0.45, 4.368, 20.511], [9.012, 4.538, 18.538], [0.517, 1.036, 24.334], [0.519, 3.475, 24.273], [8.656, 1.791, 16.88], [2.267, 7.428, 23.911], [0.389, 5.451, 16.502], [7.522, 6.28, 24.336], [9.266, 0.703, 22.524], [5.768, 0.709, 22.522], [1.61, 6.934, 19.239], [9.734, 1.685, 19.365], [6.071, 4.83, 18.501], [0.515, 9.539, 20.546], [9.268, 5.959, 22.518], [9.265, 8.68, 22.331], [4.016, 6.282, 24.331], [5.732, 3.698, 20.129], [7.515, 10.094, 22.817], [5.767, 2.184, 23.903], [2.137, 7.668, 15.939], [2.416, 3.447, 20.105], [7.245, 2.341, 19.705], [1.907, 1.613, 19.408], [2.267, 2.185, 23.901], [4.254, 2.433, 19.902], [2.265, 5.961, 22.517], [3.401, 1.117, 16.762], [0.837, 0.119, 16.771], [7.738, 0.869, 18.241], [7.517, 1.035, 24.337], [9.268, 7.427, 23.911], [0.517, 8.722, 24.287], [5.768, 7.43, 23.913], [3.978, 4.729, 20.705], [7.512, 8.721, 24.289], [7.538, 4.744, 20.706], [9.167, 10.393, 15.091], [4.551, 8.939, 16.801], [3.977, 6.168, 17.402], [9.177, 9.826, 18.59], [3.968, 3.548, 13.128], [4.236, 7.446, 19.862], [7.43, 3.896, 16.064], [5.929, 7.044, 13.32], [1.251, 2.906, 15.91], [10.227, 8.573, 11.628], [2.812, 10.237, 14.553], [7.407, 7.354, 20.556], [4.589, 3.248, 15.734], [2.595, 4.541, 11.246], [4.018, 0.659, 18.865], [9.018, 2.752, 14.08], [6.736, 1.743, 12.101]]}, "notes_on_the_results": {"known_limit": "Where our DFT code holds a lanthanide's 4f shell in the core, it uses pslibrary's PAW files with an added f projector. That projector was set by agreement with VASP, so a repeat in VASP isn't wholly independent. "}, "run_times": ["melt and quench of 2 cells with the learned potential PET-MAD, 64 runs (161 atoms): 2,192 to 5,043 s each on 4 vCPUs (AMD EPYC, Intel Xeon).", "r²SCAN relaxation in our DFT code, 128 runs (161 atoms): 113 to 1,314 s each on 16 vCPUs (AMD EPYC, Intel Xeon).", "HSE06 single point in our DFT code, 4 runs (161 atoms): 537 to 1,134 s each on 16 vCPUs (AMD EPYC, Intel Xeon)."]}